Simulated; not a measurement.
{"formula": "Ag3Sc(AsO4)2", "space_group": "C2/m", "property": "relaxed structure and formation energy", "method": {"name": "r²SCAN", "program": "dft", "known_error": "On oxides and halides in our tests, it missed measured formation enthalpies by 0.07 eV per atom and volumes by 1% on average. Its competing phases and elements may have used one too. Put on one zero, their energies agreed within 0.13 meV per atom in nine of ten, but about one magnetic run in fifty ended in another state."}, "notes": ["A learned potential took the relaxation's first steps, and DFT finished it. No distortion of lower symmetry was looked for, except any that an order of spins or orbitals brings, so the crystal may be unstable against one.", "The hull is built from a list of measured and predicted phases of these elements, in the same method. Most of those were relaxed by a learned potential and then loosely by DFT, which in a few left the potential's cell as it was.", "In our tests the cohesive energies of 22 transition metals missed by 0.4 eV per atom on average, and a compound carries its elements' errors in proportion.", "A label such as Ag1 counts that element's sites, in the structure's order.", "Our list of phases has no other structure of this formula, so none was compared.", "r²SCAN puts Cu's and Ag's filled d levels too high, so such a compound's gap is typically 0.8 to 1.5 eV too narrow, and can close."], "structure": {"cell": {"a": 9.068, "b": 5.736, "c": 7.207, "beta": 94.28}, "sites": [["Ag", "2a", 0, 0, 0], ["Ag", "4i", 0.3265, 0, 0.8006], ["Sc", "2c", 0, 0, 0.5], ["As", "4i", 0.3407, 0, 0.2904], ["O", "4i", 0.2281, 0, 0.4659], ["O", "4i", 0.2403, 0, 0.0852], ["O", "8j", 0.0442, 0.2647, 0.7003]], "relaxed_in": "r²SCAN", "before_relaxation": {"source": "a calculated one, made by putting other elements into a structure from the Materials Project or the Crystallography Open Database and relaxing it with the learned potential PET-OMat", "space_group": "C2/m", "cell": {"a": 9.196, "b": 5.87, "c": 7.243, "beta": 94.34}, "sites": [["Ag", "2a", 0, 0, 0], ["Ag", "4i", 0.3267, 0, 0.7966], ["Sc", "2c", 0, 0, 0.5], ["As", "4i", 0.3407, 0, 0.2893], ["O", "4i", 0.2267, 0, 0.4671], ["O", "4i", 0.2402, 0, 0.0802], ["O", "8j", 0.0437, 0.265, 0.7003]]}}, "values": {"formation_energy_eV_per_atom": -1.475, "energy_above_hull_meV_per_atom": 17, "cohesive_energy_eV_per_atom": 4.41, "band_gap_eV": 1.43, "gap_is_direct": false, "least_direct_gap_eV": 1.62, "density_g_per_cm3": 5.74, "volume_Å3_per_atom": 13.35, "magnetic_order": "none", "dimensions_of_bonding": 3, "is_polar": false, "nearest_neighbours_Å": {"As–O": 1.68, "Sc–O": 2.1, "Ag–O": 2.22}, "neighbours": {"Ag1": "6 O (2 at 2.22 and 4 at 2.69 Å, the nearest two 180° apart)", "Ag2": "4 O (1 at 2.25, 1 at 2.51 and 2 at 2.54 Å) [AgO₄, with angles of 64, 87, 126 and 139°; 4 more O at 3.02 to 3.06 Å]", "Sc": "6 O (2 at 2.10 and 4 at 2.11 Å) [ScO₆ octahedron, angles 87 to 93°]", "As": "4 O (2 at 1.68 and 2 at 1.70 Å) [AsO₄ tetrahedron, angles 105 to 112°]", "O1": "1 As at 1.68 Å, 1 Sc at 2.10 Å (As–O–Sc 138°) and 1 Ag at 2.51 Å", "O2": "1 As at 1.68 Å and 2 Ag at 2.22 and 2.25 Å", "O3": "1 As at 1.70 Å, 1 Sc at 2.11 Å (As–O–Sc 133°) and 2 Ag at 2.54 and 2.69 Å"}, "shortest_distances_of_other_pairs_Å": {"Ag–Ag": 3.39, "Ag–Sc": 3.54}, "lowest_mixture_of_other_formulas": [{"formula": "Ag3AsO4", "space_group": "C2/c", "share_of_atoms": 0.571, "formation_energy_eV_per_atom": -0.757, "structure_is_by_analogy": true}, {"formula": "ScAsO4", "space_group": "I4_1/amd", "share_of_atoms": 0.429, "formation_energy_eV_per_atom": -2.471, "structure_is_from": "the Materials Project"}], "energy_above_that_mixture_meV_per_atom": 17}, "notes_on_the_results": {"notes": ["Through its 6 O, Ag1 shares edges with 2 Sc, and corners with 6 Ag (Ag–O–Ag 85 to 99°) and 6 As. Through its 4 O, Ag2 shares an edge with 1 As, and corners with 3 Ag (Ag–O–Ag 85 to 99°), 3 Sc and 2 As. Through its 6 O, Sc shares edges with 2 Ag, and corners with 6 Ag and 6 As. Through its 4 O, As shares an edge with 1 Ag, and corners with 5 Ag and 3 Sc.", "The formation energy is relative to fcc Ag, hcp Sc (ferromagnetic in r²SCAN, unlike the real metal; the moments lower that metal by about 40 meV per Sc atom), black As (not its usual form) and O₂ molecules.", "No moments survive from a start with parallel spins.", "The band gap is indirect, from the zone-boundary point k = (0.5, 0.5, −0.5) to Γ. The least direct gap lies at Γ. Here k is in the reciprocal axes of the conventional cell."]}, "run_times": {"relaxation_and_ground_state": ["The learned potential PET-MAD, first guess at the structure, which DFT may not use (14 atoms): 16 s on 4 vCPUs (Intel Xeon).", "r²SCAN single point, 2 runs (14 atoms): 17 s (200 k-points) and 22 s (48 k-points, spin-polarised) on 4 vCPUs (AMD EPYC).", "r²SCAN relaxation (14 atoms, 48 k-points, 6 steps): 26 s on 4 vCPUs (AMD EPYC).", "r²SCAN single point with band energies (14 atoms, 48 k-points, bands at 104 k-points): 8 s on 16 vCPUs (AMD EPYC).", "r²SCAN single point with band energies (14 atoms, 48 k-points, bands at 30 k-points): 13 s on 4 vCPUs (AMD EPYC).", "Together these used 8.4 vCPU-minutes."]}}